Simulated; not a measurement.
{"formula": "RbMoO2(AsO4)", "space_group": "Fddd", "property": "band gap under pressure", "method": {"name": "r²SCAN, from cells of slightly less and more volume with the shape and atoms relaxed, at 0 K", "program": "dft", "known_error": "In our tests of r²SCAN on nine mostly stiff crystals without moments, the gap's dE/d ln V was on average 1.0 eV from the measured one and its dE/dP 7 meV per GPa, though a soft crystal's error per GPa can be many times that."}, "notes": ["The remaining notes are on the crystal's structure and ground state.", "In a wide-gap oxide of Ti, V, Nb, Ta, Mo or W, the gap in r²SCAN is typically 0 to 15% below the measured edge of absorption, by our tests."], "structure": {"origin_choice": 2, "cell": {"a": 11.111, "b": 12.814, "c": 16.32}, "sites": [["Rb", "16e", 0.3247, 0.125, 0.125], ["Mo", "16f", 0.125, 0.4032, 0.125], ["As", "16g", 0.125, 0.125, 0.4959], ["O", "32h", 0.029, 0.0623, 0.43], ["O", "32h", 0.0525, 0.0345, 0.7005], ["O", "32h", 0.073, 0.3186, 0.1972]], "relaxed_in": "r²SCAN", "starting_structure": "a measured one from the Crystallography Open Database"}, "values": {"gap_slope_with_pressure_meV_per_GPa": 45.2, "gap_slope_with_log_volume_eV": -1.69, "least_direct_gap_slope_with_log_volume_eV": -1.69, "hydrostatic_bulk_modulus_GPa": 37.5}, "ground_state": {"method": "r²SCAN", "program": "dft", "energy_above_hull_meV_per_atom": 0, "band_gap_eV": 3.0, "magnetic_order": "none"}, "notes_on_the_results": {"notes": ["With 2% less and more volume (steps of 0.02 in ln V), and the shape and atoms relaxed, the pressure changes by +0.79 and −0.71 GPa, which is a bulk modulus of 37.5 GPa. Each 1% of volume changes a by 0.45%, b by 0.50% and c by 0.05%.", "The r²SCAN gap changes by +35 meV when squeezed and by −32 meV when stretched, so dE/d ln V is −1.69 eV and dE/dP is 45.2 meV per GPa.", "The gap stays direct, so the least direct gap has nearly the same slope."]}, "run_times": {"this_property": ["r²SCAN relaxation in a fixed cell, 6 runs (36 atoms, 75 k-points): from 39 s (6 steps) to 77 s (7 steps) on 16 vCPUs, summing to 5.5 min.", "r²SCAN single point with band energies, 3 runs (36 atoms, 16 k-points, bands at 36 k-points): 11 to 27 s each on 16 vCPUs, summing to 49 s.", "Together these used 1.7 vCPU-hours."]}}